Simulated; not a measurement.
{"formula": "Ac2HgO2", "space_group": "I4/mmm", "property": "relaxed structure and formation energy", "method": {"name": "r²SCAN+rVV10", "program": "our DFT code", "known_error": "On compounds with a large volume per atom in our tests, it missed measured formation enthalpies by 0.06 eV per atom and volumes by 1.7% on average."}, "notes": ["A learned potential took the relaxation's first steps, and DFT finished it. No distortion of lower symmetry was looked for, except any that an order of spins or orbitals brings, so the crystal may be unstable against one.", "The values with spin–orbit coupling rest on a further run, with no atom moved. All the others leave it out. In our tests on six compounds, our DFT code and VASP differed by 0.01 eV per atom on average in the coupling's effect on the formation energy.", "The hull is built from a list of measured and predicted phases of these elements, in the same method. Most of those were relaxed by a learned potential and then loosely by DFT, which in a few left the potential's cell as it was.", "The states at the Fermi level are averaged over about 0.1 eV.", "The formation energy is relative to solid Hg, fcc Ac and O₂ molecules.", "Our list of phases has no other structure of this formula, so none was compared.", "Actinium has no stable isotope, so this crystal is radioactive."], "values": {"formation_energy_eV_per_atom": -2.647, "energy_above_hull_meV_per_atom": 0, "cohesive_energy_eV_per_atom": 5.47, "band_gap_eV": 0.0, "states_at_fermi_level_per_eV_per_atom": 0.47, "unenhanced_sommerfeld_coefficient_mJ_per_K2_per_mol_of_atoms": 1.1, "density_g_per_cm3": 9.34, "volume_Å3_per_atom": 24.43, "magnetic_order": "none", "formation_energy_with_spin_orbit_eV_per_atom": -2.67, "band_gap_with_spin_orbit_eV": 0.0, "states_at_fermi_level_with_spin_orbit_per_eV_per_atom": 0.35, "dimensions_of_bonding": 3, "is_polar": false, "nearest_neighbours_Å": {"Ac–O": 2.47, "Hg–Ac": 3.68}, "neighbours": {"Hg": "8 Ac at 3.68 Å", "Ac": "4 O at 2.47 Å, 4 Hg at 3.68 Å and 4 Ac at 3.92 Å", "O": "4 Ac at 2.47 Å"}, "lowest_mixture_of_other_formulas": [{"formula": "Ac2O3", "space_group": "P-3m1", "share_of_atoms": 0.667, "formation_energy_eV_per_atom": -3.659, "structure_is_from": "the Materials Project"}, {"formula": "AcHg2", "space_group": "P6/mmm", "share_of_atoms": 0.2, "formation_energy_eV_per_atom": -0.597, "structure_is_by_analogy": true}, {"formula": "AcHg", "space_group": "Pm-3m", "share_of_atoms": 0.133, "formation_energy_eV_per_atom": -0.574, "structure_is_by_analogy": true}], "energy_above_that_mixture_meV_per_atom": -11}, "structure": {"cell": {"a": 4.268, "c": 13.41}, "sites": [["Hg", "2a", 0, 0, 0], ["Ac", "4e", 0, 0, 0.3433], ["O", "4d", 0, 0.5, 0.25]], "relaxed_in": "r²SCAN+rVV10", "before_relaxation": {"source": "a calculated one from the Alexandria database", "space_group": "I4/mmm", "cell": {"a": 4.303, "c": 13.714}, "sites": [["Hg", "2a", 0, 0, 0], ["Ac", "4e", 0, 0, 0.3407], ["O", "4d", 0, 0.5, 0.25]]}}, "notes_on_the_results": {"notes": ["Through its 4 O, Ac shares edges with 4 Ac, and corners with 4 Ac (Ac–O–Ac 119°). That count leaves out Hg.", "The relaxed crystal is itself among the listed phases, one from Alexandria.", "No lower state came from starting with parallel or opposed spins. The first, coarse run had moments, which died in the relaxation."]}, "run_times": {"relaxation_and_ground_state": ["The learned potential PET-MAD, first guess at the structure, which DFT may not use (5 atoms): 17 s on 4 vCPUs (AMD EPYC).", "Our DFT code, r²SCAN+rVV10 single point, 9 runs: from 4 s (5 atoms, 256 k-points, light settings) to 39 s (10 atoms, 128 k-points, spin-polarised, light settings) on 4 vCPUs (AMD EPYC), summing to 2.1 min.", "Our DFT code, r²SCAN+rVV10 single point (10 atoms, 144 k-points, spin-polarised, light settings): 13 s on 16 vCPUs (AMD EPYC).", "Our DFT code, r²SCAN+rVV10 relaxation, 3 runs (5 atoms, 6 steps): from 18 s (800 k-points) to 29 s (288 k-points, spin-polarised) on 16 vCPUs (AMD EPYC), summing to 76 s.", "Our DFT code, r²SCAN+rVV10 single point with band energies (5 atoms, 400 k-points, bands at 172 k-points): 13 s on 4 vCPUs (AMD EPYC).", "Our DFT code, r²SCAN+rVV10 single point with density of states (5 atoms, 147 k-points, 1,176-point k-mesh for the density of states): 8 s on 4 vCPUs (AMD EPYC).", "Our DFT code, r²SCAN+rVV10+SOC single point with density of states (5 atoms, 147 k-points, 1,176-point k-mesh for the density of states): 17 s on 16 vCPUs (AMD EPYC).", "Together these used 39 vCPU-minutes."]}}